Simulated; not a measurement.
{"formula": "ThRhSi3", "space_group": "I4mm", "property": "plasma frequency and Fermi velocity", "method": {"name": "r²SCAN", "program": "The DFT code and BoltzTraP2 26.3.1", "known_error": "In our tests on 28 metals, its plasma frequencies missed the measured ones by 13% in the median and were mostly too high, most of all in the magnets Fe and FeSn, at 1.7 and 2.6 times the measured."}, "notes": ["BoltzTraP2 interpolated the bands from 210 irreducible k-points. The sums over the Fermi surface are at 300 K, without spin–orbit coupling. The plasma frequency is Drude's, unscreened. All electrons are taken to have one mean free path λ, which isn't calculated. Correlations that make electrons heavier are left out."], "structure": {"cell": {"a": 4.262, "c": 9.665}, "sites": [["Th", "2a", 0, 0, 0], ["Rh", "2a", 0, 0, 0.3439], ["Si", "2a", 0, 0, 0.5894], ["Si", "4b", 0, 0.5, 0.2357]], "relaxed_in": "r²SCAN", "starting_structure": "a calculated one from the Materials Project"}, "values": {"plasma_frequency_eV": 4.0, "rms_fermi_velocity_1e5_m_per_s": 5.9, "resistivity_times_mean_free_path_1e-16_ohm_m2": 19.5, "lowest_plasma_frequency_eV": 2.77, "highest_plasma_frequency_eV": 4.49, "resistivity_times_mean_free_path_along_best_axis_1e-16_ohm_m2": 16.3, "resistivity_times_mean_free_path_along_worst_axis_1e-16_ohm_m2": 32.0}, "ground_state": {"method": "r²SCAN", "program": "dft", "energy_above_hull_meV_per_atom": 0, "magnetic_order": "none"}, "notes_on_the_results": {"notes": ["The plasma frequency is 4.49 eV in the ab plane and 2.77 along c, with a root mean square of 4.00.", "The resistivity times λ is 16.3 × 10⁻¹⁶ Ω m² in the ab plane and 32.0 along c, with a harmonic mean of 19.5."]}, "run_times": {"this_property": ["r²SCAN single point with band energies, 3 runs (5 atoms, 512 k-points): from 10 s (bands at 89 k-points) to 21 s (bands at 320 k-points) on 4 vCPUs (AMD EPYC), summing to 45 s.", "BoltzTraP2, band interpolation and Boltzmann transport, 2 runs (5 atoms, 4 bands): 7 s (89 irreducible k-points) and 7 s (210 irreducible k-points) on 4 vCPUs (Intel Xeon).", "Together these used 3.9 vCPU-minutes."]}}